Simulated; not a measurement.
{"formula": "Li2Ba6Pb3(P4O13)2(P2O7)2", "space_group": "P-1", "property": "refractive index and optical absorption", "method": {"name": "r²SCAN by independent particles, moved to HSE06's gap, without excitons, local fields, phonons or spin–orbit coupling", "program": "dft", "known_error": "In our tests on 54 crystals with direct gaps over 1.2 eV, it missed the refractive index measured below the gap by 3% on average, while Abbe numbers were about a quarter too high, and absorption near the edge was often only half the measured."}, "notes": ["If p, d or f levels of Pb form a band edge, spin–orbit coupling mixes them, which can brighten a weak or forbidden transition, though not one that parity forbids, and can shrink the spread between polarisations.", "The onsets share the error of HSE06's gap. In our tests on 56 compounds of Tl, Pb or Bi, HSE06 without spin–orbit coupling missed the measured gap by 0.5 eV on average, and was usually too wide.", "Coordinates of k are in the reciprocal axes of the conventional cell.", "The remaining notes are on the crystal's structure and ground state.", "The gap in r²SCAN is typically 20 to 30% too narrow, by our tests.", "With spin–orbit coupling a gap in r²SCAN is usually too narrow, so it needn't be nearer the real one than the gap without."], "caution": "Some of these results are doubtful; see the notes after them.", "structure": {"cell": {"a": 7.576, "b": 7.861, "c": 15.743, "alpha": 80.48, "beta": 84.79, "gamma": 78.63}, "sites": [["Li", "2i", 0.0068, 0.4903, 0.3088], ["Ba", "2i", 0.1616, 0.0047, 0.243], ["Ba", "2i", 0.2394, 0.6483, 0.4923], ["Ba", "2i", 0.4072, 0.6651, 0.7487], ["Pb", "1a", 0, 0, 0], ["Pb", "2i", 0.3869, 0.3036, 0.0045], ["P", "2i", 0.0314, 0.5931, 0.8779], ["P", "2i", 0.1829, 0.0497, 0.5923], ["P", "2i", 0.2152, 0.6342, 0.1436], ["P", "2i", 0.2726, 0.2566, 0.4233], ["P", "2i", 0.3318, 0.0323, 0.8437], ["P", "2i", 0.3832, 0.2595, 0.678], ["O", "2i", 0.0088, 0.1673, 0.6117], ["O", "2i", 0.0409, 0.645, 0.7805], ["O", "2i", 0.0482, 0.5862, 0.0997], ["O", "2i", 0.0945, 0.3855, 0.427], ["O", "2i", 0.1004, 0.2662, 0.0788], ["O", "2i", 0.1786, 0.9577, 0.818], ["O", "2i", 0.174, 0.6192, 0.2396], ["O", "2i", 0.1894, 0.8573, 0.6189], ["O", "2i", 0.2179, 0.5476, 0.9133], ["O", "2i", 0.2233, 0.8219, 0.1016], ["O", "2i", 0.2459, 0.0787, 0.493], ["O", "2i", 0.2588, 0.4284, 0.6488], ["O", "2i", 0.295, 0.0877, 0.9327], ["O", "2i", 0.3159, 0.1886, 0.3385], ["O", "2i", 0.3406, 0.0973, 0.64], ["O", "2i", 0.3379, 0.2179, 0.7794], ["O", "2i", 0.3835, 0.5058, 0.1175], ["O", "2i", 0.4195, 0.7453, 0.3387], ["O", "2i", 0.4248, 0.3281, 0.4533], ["O", "2i", 0.4864, 0.086, 0.168]], "relaxed_in": "r²SCAN", "starting_structure": "a measured one from the Crystallography Open Database"}, "values": {"refractive_index_at_long_wavelengths": 1.7, "electronic_permittivity": 2.9, "refractive_index_at_589_nm": 1.72, "refractive_index_at_589_nm_by_polarisation": {"at 31° from b": 1.71, "at 37° from c": 1.72, "at 45° from a": 1.73}, "birefringence_at_long_wavelengths": 0.012, "birefringence_at_589_nm": 0.013, "abbe_number": 54, "onset_of_direct_absorption_at_1_per_μm_eV": 5.88, "onset_above_band_gap_eV": 0.39, "onset_of_direct_absorption_at_10_per_μm_eV": 6.33, "direct_absorption_at_589_nm_per_μm": 0, "efficiency_of_an_ideal_solar_cell_0.5_μm_thick_by_direct_absorption_percent": 0.0}, "ground_state": {"method": "r²SCAN", "program": "dft", "energy_above_hull_meV_per_atom": 0, "magnetic_order": "none"}, "notes_on_the_results": {"notes": ["Every transition is moved up by 0.87 eV, which makes the least direct gap 5.54 eV, as in HSE06. The band gap in HSE06 is 5.50 eV, and without phonons nothing is absorbed between the two.", "The transition across r²SCAN's least direct gap, at the zone-boundary point k = (0, 0, 0.5), is weak: its Kane energy 2|p|²/m is 0.02 eV, as a mean over polarisations. The first transition at that point whose mean Kane energy is 1 eV or more lies 1.03 eV higher.", "Direct absorption that is under 1 per μm, but can still matter in a thick piece, begins at the least direct gap of 5.54 eV.", "Some polarisation reaches 1 per μm at 5.62 eV, and at 5.99 eV all of them do, a spread of 0.36 eV. The first polarisation lies at 24° from a and the last at 29° from a, 18° apart. In between, the strongest absorption falls back to 0.72 per μm, at 5.82 eV.", "Up to 13 eV, the mean ε₂, smoothed by 0.1 eV, has peaks of 1.8 at 7.7 eV and 3.1 at 11.2 eV.", "Spin–orbit coupling, which is left out, narrows the least direct gap by 0.47 eV, and may move the onsets by as much.", "The remaining notes are on the crystal's structure and ground state.", "The ground state's band edges weren't searched for again with spin–orbit coupling, so its gap with that may be too wide."]}, "run_times": {"this_property": ["HSE06 single point with band energies (63 atoms, 9 k-points, bands at 7 k-points): 48 s on 32 vCPUs (AMD EPYC).", "r²SCAN single point with independent-particle optics (63 atoms, 24 k-points, 12-point k-mesh for the optics, 425 bands, k·p interpolation between the k-points): 97 s on 16 vCPUs (AMD EPYC).", "r²SCAN single point with independent-particle optics (63 atoms, 24 k-points, 1 k-point for the optics, 149 empty bands): 57 s on 16 vCPUs (AMD EPYC).", "Together these used 67 vCPU-minutes."]}}